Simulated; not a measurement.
{"formula": "MgPd3Al9", "space_group": "C2/m", "property": "optical response and colour of a metal", "method": {"name": "r²SCAN", "program": "dft", "known_error": "In our tests on 21 metals, its reflectance near 633 nm missed the measured one by 4 percentage points in the median, but by 19 to 28 in copper, TiN and AuAl₂, and in an earlier test by 38 in VN."}, "notes": ["The spectrum is that of independent particles, without local fields or spin–orbit coupling. The free electrons' damping isn't calculated, but taken as 0.1 eV. The transitions between bands are smeared by 0.1 eV, and their lifetimes, which would smooth peaks and dips, are left out.", "A reflectance is a flat surface's at normal incidence, and the colour is that of its mirror reflection in daylight. They and ε are means over polarisations. The film is free-standing and has that mean ε, and the sunlight is AM1.5G. The sphere is far smaller than the wavelength, and a value for a range is a mean over photon energy.", "The lowest plasmon is taken as the first energy at which ε₁ rises through zero with an ε₂ under 2, or under 5 if that zero is sharp. The strongest peak of energy loss can lie far higher. Over 8 eV ε₁ often grazes zero, so the plasmon can be many eV wide, and another zero could have counted. Its energy hasn't been tested against measurement."], "values": {"unscreened_plasma_energy_of_free_electrons_eV": 4.27, "least_unscreened_plasma_energy_over_polarisations_eV": 3.93, "polarisation_of_plasmon_and_onset": "in the direction in which the crystal conducts best", "lowest_plasmon_eV": 16.59, "interband_onset_eV": null, "reflectance_percent": {"450 nm": 69, "550 nm": 67, "633 nm": 67, "650 nm": 67}, "permittivity_at_633_nm": {"ε1": -9.9, "ε2": 34}, "interband_ε2": {"0.5 eV": 102, "0.75 eV": 81, "1 eV": 62, "1.25 eV": 52, "1.5 eV": 41, "2 eV": 33, "3 eV": 16, "5 eV": 5.6}, "plasmonic_quality_−ε1/ε2_at_633_nm": 0.29, "colour_CIELAB": {"L*": 86, "a*": 0, "b*": -1, "C*": 1}, "sunlight_absorbed_by_an_opaque_piece_percent": 30, "daylight_through_a_10_nm_film_percent": 13, "width_of_hyperbolic_range_eV": 0.0, "absorption_of_a_small_sphere_in_water_um2_per_um3": {"400 to 700 nm": 9.7, "700 to 1350 nm": 3.1}, "mean_interband_ε2_from_800_to_2500_nm": 65}, "structure": {"cell": {"a": 5.283, "b": 12.541, "c": 6.798, "beta": 112.04}, "sites": [["Mg", "2a", 0, 0, 0], ["Pd", "2d", 0, 0.5, 0.5], ["Pd", "4e", 0.25, 0.25, 0], ["Al", "2c", 0, 0, 0.5], ["Al", "8j", 0.1044, 0.3898, 0.2146], ["Al", "8j", 0.1709, 0.1764, 0.3434]], "relaxed_in": "r²SCAN", "starting_structure": "a calculated one from the Alexandria database"}, "ground_state": {"method": "r²SCAN", "program": "dft", "energy_above_hull_meV_per_atom": 67, "magnetic_order": "none"}, "notes_on_the_results": {"notes": ["The free electrons' plasma energy is 4.27 eV (4.5 at 10° from a, 4.4 nearly perpendicular to the ab plane and 3.9 along b). The plasmon is given for light polarised in the direction in which the crystal conducts best. That polarisation's ε₁ first rises through zero at 1.40 eV, but with an ε₂ of 37 that is too damped to count as a plasmon. The lowest zero that is sharp, or has little loss, is the plasmon at 16.59 eV.", "For light polarised in the direction in which the crystal conducts best, the ε₂ of the transitions between bands is already over 1 at 0.3 eV, the lowest energy that is looked at, so no onset is given. A clear window, in which it stays under 1 just above the plasmon, is looked for only where the plasmon lies under 5 eV.", "At 633 nm, depending on the polarisation, the reflectance runs from 64 to 70%, a contrast of 6 points.", "The absorption of a small sphere of it in water has no strong, clear peak between 0.5 and 5 eV, but rises to 92 μm² per μm³ by 5 eV. The sphere's plasmon needs ε₁ near −3.5 and a small ε₂.", "From 0.40 eV to 0.78 eV, ε₁ is negative for one polarisation and positive for another, and that is the widest of several such stretches. But to count as hyperbolic it has to be larger in size than ε₂ in both, and no such range is 0.05 eV wide. Within that stretch it comes nearest at 0.67 eV, where ε is −19 + 69i nearly perpendicular to the bc plane and 6.0 + 104i along b."]}, "run_times": {"this_property": ["r²SCAN single point with independent-particle optics (13 atoms, 375 k-points, 125 bands, k·p interpolation between the k-points): 47 s on 16 vCPUs (AMD EPYC)."]}}